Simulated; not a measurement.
{"formula": "La4C5", "space_group": "Pbam", "property": "optical response and colour of a metal", "method": {"name": "r²SCAN", "program": "dft", "known_error": "In our tests on 21 metals, its reflectance near 633 nm missed the measured one by 4 percentage points in the median, but by 19 to 28 in copper, TiN and AuAl₂, and in an earlier test by 38 in VN."}, "notes": ["The spectrum is that of independent particles, without local fields or spin–orbit coupling. The free electrons' damping isn't calculated, but taken as 0.1 eV. The transitions between bands are smeared by 0.1 eV, and their lifetimes, which would smooth peaks and dips, are left out.", "A reflectance is a flat surface's at normal incidence, and the colour is that of its mirror reflection in daylight. They and ε are means over polarisations. The film is free-standing and has that mean ε, and the sunlight is AM1.5G. The sphere is far smaller than the wavelength, and a value for a range is a mean over photon energy. The dip is the lowest clear local minimum from 390 to 750 nm, and its place is only rough.", "r²SCAN misplaces the f levels of La, so the transitions from or to them are unreliable.", "The lowest plasmon is taken as the first energy at which ε₁ rises through zero with an ε₂ under 2, or under 5 if that zero is sharp. The strongest peak of energy loss can lie far higher. Over 8 eV ε₁ often grazes zero, so the plasmon can be many eV wide, and another zero could have counted. Its energy hasn't been tested against measurement."], "values": {"unscreened_plasma_energy_of_free_electrons_eV": 2.69, "least_unscreened_plasma_energy_over_polarisations_eV": 2.21, "polarisation_of_plasmon_and_onset": "along c", "lowest_plasmon_eV": 10.91, "interband_onset_eV": null, "reflectance_percent": {"450 nm": 28, "550 nm": 34, "633 nm": 34, "650 nm": 34}, "permittivity_at_633_nm": {"ε1": 2.4, "ε2": 8.2}, "dip_in_reflectance": {"wavelength_nm": 420, "reflectance_percent": 25}, "interband_ε2": {"0.5 eV": 29, "0.75 eV": 27, "1 eV": 16, "1.25 eV": 11, "1.5 eV": 10, "2 eV": 8.3, "3 eV": 5.5, "5 eV": 5.6}, "colour_CIELAB": {"L*": 64, "a*": -1, "b*": 7, "C*": 8}, "sunlight_absorbed_by_an_opaque_piece_percent": 58, "daylight_through_a_10_nm_film_percent": 49, "width_of_hyperbolic_range_eV": 0.0, "absorption_of_a_small_sphere_in_water_um2_per_um3": {"400 to 700 nm": 21, "700 to 1350 nm": 12}, "mean_interband_ε2_from_800_to_2500_nm": 18}, "structure": {"cell": {"a": 7.048, "b": 12.71, "c": 3.987}, "sites": [["La", "4g", 0.1119, 0.1979, 0], ["La", "4h", 0.2495, 0.9598, 0.5], ["C", "2a", 0, 0, 0], ["C", "4h", 0.0954, 0.6653, 0.5], ["C", "4h", 0.1371, 0.7656, 0.5]], "relaxed_in": "r²SCAN", "starting_structure": "a guess, made by putting other elements into another crystal's structure, and relaxing or resizing it with learned potentials"}, "ground_state": {"method": "r²SCAN", "program": "dft", "energy_above_hull_meV_per_atom": 4, "magnetic_order": "none"}, "notes_on_the_results": {"notes": ["The free electrons' plasma energy is 2.69 eV (2.2 along a, 2.9 along b and 2.9 along c). The plasmon is given for light polarised along c, where the crystal conducts best. That polarisation's ε₁ first rises through zero at 1.50 eV, but with an ε₂ of 7.9 that is too damped to count as a plasmon. The lowest zero that is sharp, or has little loss, is the plasmon at 10.91 eV.", "Up to 8 eV, the mean ε₂ of the transitions between bands has a local peak of 5.4 at 7.3 eV. For light polarised along c, the ε₂ of the transitions between bands is already over 1 at 0.3 eV, the lowest energy that is looked at, so no onset is given. A clear window, in which it stays under 1 just above the plasmon, is looked for only where the plasmon lies under 5 eV.", "At 633 nm, by axis, ε is 3.5 + 7.8i along a, 1.7 + 11i along b and 2.0 + 5.6i along c. Depending on the polarisation, it reflects 32% along a, 42% along b and 27% along c, a contrast of 15 points.", "The absorption of a small sphere of it in water has no strong, clear peak between 0.5 and 5 eV, but rises to 45 μm² per μm³ by 5 eV. The sphere's plasmon needs ε₁ near −3.5 and a small ε₂.", "From 2.11 eV to 2.57 eV, ε₁ is negative for one polarisation and positive for another, and that is the widest of several such stretches. But to count as hyperbolic it has to be larger in size than ε₂ in both, and no such range is 0.05 eV wide. Within that stretch it comes nearest at 2.24 eV, where ε is 2.6 + 7.6i along a, −0.77 + 9.4i along b and 3.0 + 5.8i along c."]}, "run_times": {"this_property": ["r²SCAN single point with independent-particle optics (18 atoms, 180 k-points, 90-point k-mesh for the optics, 265 bands, k·p interpolation between the k-points): 49 s on 16 vCPUs (AMD EPYC)."]}}